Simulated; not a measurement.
{"formula": "K5AlW6O22", "space_group": "C2", "property": "spin–orbit splittings at the band edges", "method": {"name": "r²SCAN with spin–orbit coupling", "program": "dft", "known_error": "In our tests on 11 semiconductors with no atom heavier than tellurium, r²SCAN's split-off energies were typically 5% under the measured ones (in Carrier and Wei, arXiv:cond-mat/0403409), while its gaps are usually too narrow, and its spin splittings have had only one test against measurement (Sakano et al., arXiv:1205.3005)."}, "notes": ["The bands, and so the gap, were made self-consistent with spin–orbit coupling, with no atom moved.", "Coordinates of k are in the reciprocal axes of the conventional cell.", "The remaining notes are on the crystal's structure and ground state.", "In a wide-gap oxide of Ti, V, Nb, Ta, Mo or W, the gap in r²SCAN is typically 0 to 15% below the measured edge of absorption, by our tests."], "values": {"r²SCAN_gap_without_the_coupling_eV": 4.1, "r²SCAN_gap_with_the_coupling_eV": 4.04, "valence_top_at": "zone-boundary point k = (1, 0, 0)", "conduction_bottom_at": "near k = (0.92, 0, −0.21)", "valence_spin_splitting_meV": 0, "valence_spin_splitting_coefficient_α_eV_Å": "under 0.05", "conduction_spin_splitting_meV": 9, "conduction_spin_splitting_coefficient_α_eV_Å": 0.12}, "structure": {"cell": {"a": 13.55, "b": 7.745, "c": 20.307, "beta": 99.69}, "sites": [["K", "2a", 0, 0, 0], ["K", "2b", 0, 0.3538, 0.5], ["K", "4c", 0.0421, 0.1989, 0.2966], ["K", "4c", 0.0891, 0.6232, 0.8012], ["K", "4c", 0.1642, 0.8647, 0.1785], ["K", "4c", 0.1893, 0.9383, 0.6722], ["Al", "2a", 0, 0.4675, 0], ["Al", "2b", 0, 0.837, 0.5], ["W", "4c", 0.0788, 0.7229, 0.3554], ["W", "4c", 0.1381, 0.0734, 0.8644], ["W", "4c", 0.1517, 0.3767, 0.1437], ["W", "4c", 0.2053, 0.4118, 0.6373], ["W", "4c", 0.2262, 0.6778, 0.9966], ["W", "4c", 0.2276, 0.0435, 0.4978], ["O", "4c", -0.001, 0.8652, 0.3043], ["O", "4c", 0.0176, 0.7168, 0.4304], ["O", "4c", 0.0325, 0.9428, 0.8652], ["O", "4c", 0.0458, 0.5252, 0.3177], ["O", "4c", 0.0569, 0.3435, 0.0677], ["O", "4c", 0.0951, 0.5407, 0.1824], ["O", "4c", 0.0956, 0.5992, 0.9758], ["O", "4c", 0.1036, 0.2687, 0.6296], ["O", "4c", 0.1089, 0.966, 0.5219], ["O", "4c", 0.1125, 0.2495, 0.8102], ["O", "4c", 0.1391, 0.1784, 0.9501], ["O", "4c", 0.1389, 0.1963, 0.1934], ["O", "4c", 0.1641, 0.5312, 0.5541], ["O", "4c", 0.1721, 0.9237, 0.4082], ["O", "4c", 0.1949, 0.5743, 0.6952], ["O", "4c", 0.199, 0.57, 0.4217], ["O", "4c", 0.1988, 0.7636, 0.3115], ["O", "4c", 0.2064, 0.9244, 0.8122], ["O", "4c", 0.1996, 0.2609, 0.4785], ["O", "4c", 0.2065, 0.8953, 0.0164], ["O", "4c", 0.2189, 0.5623, 0.0868], ["O", "4c", 0.2414, 0.1975, 0.0845]], "relaxed_in": "r²SCAN", "starting_structure": "a calculated one from the Materials Cloud three-dimensional crystals database, as copied in the data set Massive Atomic Diversity"}, "ground_state": {"method": "r²SCAN", "program": "dft", "energy_above_hull_meV_per_atom": 11, "magnetic_order": "none"}, "notes_on_the_results": {"notes": ["Without the coupling, neither edge is a threefold level that lies clear of the other bands, so no split-off energy is given.", "Spins at the valence edge: the band's two branches lie within 1 meV of each other. Near the zone-boundary point k = (1, 0, 0) they have no splitting that is linear in k, or one with a coefficient under 0.05 eV Å. The fit gives about 0.023, which is too small to be resolved here.", "Spins at the conduction edge: the band's two branches lie 9.0 meV apart. The edge lies 0.082 Å⁻¹ from the zone-boundary point k = (1, 0, 0), where time reversal makes them meet, and 1.7 meV lower than the band there. Near that point they part by 2αk, with a linear coefficient α of 0.12 eV Å along [1 0 0] and next to nothing across it. The edge's offset is partly in a direction with less splitting, and parts the levels only as 0.038 Å⁻¹ would at the largest α. The spins keep mostly to one axis, roughly along [1 0 1]. Their component along it makes up 94% of their squared length, with each direction of k weighted by its splitting squared. Rashba's pattern makes up 36% of the spins' squared length, with the same weights."]}, "run_times": {"this_property": ["r²SCAN+SOC single point with band energies (68 atoms, 9 k-points, with a search for the band edges over many further k-points): 11 min on 16 vCPUs (Intel Xeon)."]}}